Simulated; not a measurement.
{"series": "In in the voids of amorphous alloys that are about half Co", "what_changes": "the other metal", "about": "These values are gathered from the members' own records, and the series may have further members that aren't given here. A pair of members is compared in the methods that have both. The methods disagree on it if two put it in opposite orders, each by more than any stated margin, and it's otherwise too close to tell if one is within that margin. Signs are counted likewise. A percentage is null where the mean size is within the margin. Agreement between methods doesn't show that they're right.", "quantities": [{"quantity": "the mean solution energy of an extra atom that was put into a void, against its element, in eV", "methods_and_checks": ["Plane-wave PAW DFT, on paths that a learned potential proposed, in cells of 100 to 120 atoms that learned potentials quenched. The other methods are single points on them, and PBEsol's and RPBE's are scaled to their own volumes. This missed its check. In 16 scored cases in glasses of metals alone, the main method's mean barrier was on average 48% from the measured activation energy of diffusion (Hahn et al., 1987; Dörner and Mehrer, 1991; Sharma et al., 1994; Faupel et al., 2003; Rigoni et al., 2024), and too low in all, where our mark was 20%. So these single hops' barriers and rates shouldn't be taken for those of long-range diffusion. Changes between guests in one glass were off by a mean of 0.18 eV, or 65% of their measured size, and 8 of the 8 over 0.3 eV had the right sign. Ag's mean barrier in CuZr was 32% over a doubtful measurement that we had set aside beforehand. No solution energy was checked. Sites differ, so in nitrides and carbides a case's mean solution energy has a standard error of about 0.24 eV (34% of its typical size), and its mean barrier one of 0.23 eV (18%). In other hosts those are 0.16 eV (26%) and 0.18 eV (16%)."]}, {"quantity": "the mean barrier of the lowest single hop that was found from where it came to rest, in eV", "methods_and_checks": ["Plane-wave PAW DFT, on paths that a learned potential proposed, in cells of 100 to 120 atoms that learned potentials quenched. The other methods are single points on them, and PBEsol's and RPBE's are scaled to their own volumes. This missed its check. In 16 scored cases in glasses of metals alone, the main method's mean barrier was on average 48% from the measured activation energy of diffusion (Hahn et al., 1987; Dörner and Mehrer, 1991; Sharma et al., 1994; Faupel et al., 2003; Rigoni et al., 2024), and too low in all, where our mark was 20%. So these single hops' barriers and rates shouldn't be taken for those of long-range diffusion. Changes between guests in one glass were off by a mean of 0.18 eV, or 65% of their measured size, and 8 of the 8 over 0.3 eV had the right sign. Ag's mean barrier in CuZr was 32% over a doubtful measurement that we had set aside beforehand. No solution energy was checked. Sites differ, so in nitrides and carbides a case's mean solution energy has a standard error of about 0.24 eV (34% of its typical size), and its mean barrier one of 0.23 eV (18%). In other hosts those are 0.16 eV (26%) and 0.18 eV (16%)."], "members": [{"member": "amorphous Co₅₀Zr₅₀"}, {"member": "amorphous Co₅₀Ta₅₀"}, {"member": "amorphous Co₅₅W₄₅"}]}, {"quantity": "the mean energy at that hop's top, against the guest's element, in eV", "methods_and_checks": ["Plane-wave PAW DFT, on paths that a learned potential proposed, in cells of 100 to 120 atoms that learned potentials quenched. The other methods are single points on them, and PBEsol's and RPBE's are scaled to their own volumes. This missed its check. In 16 scored cases in glasses of metals alone, the main method's mean barrier was on average 48% from the measured activation energy of diffusion (Hahn et al., 1987; Dörner and Mehrer, 1991; Sharma et al., 1994; Faupel et al., 2003; Rigoni et al., 2024), and too low in all, where our mark was 20%. So these single hops' barriers and rates shouldn't be taken for those of long-range diffusion. Changes between guests in one glass were off by a mean of 0.18 eV, or 65% of their measured size, and 8 of the 8 over 0.3 eV had the right sign. Ag's mean barrier in CuZr was 32% over a doubtful measurement that we had set aside beforehand. No solution energy was checked. Sites differ, so in nitrides and carbides a case's mean solution energy has a standard error of about 0.24 eV (34% of its typical size), and its mean barrier one of 0.23 eV (18%). In other hosts those are 0.16 eV (26%) and 0.18 eV (16%)."], "members": [{"member": "amorphous Co₅₀Zr₅₀"}, {"member": "amorphous Co₅₀Ta₅₀"}, {"member": "amorphous Co₅₅W₄₅"}]}]}